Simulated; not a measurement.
{"formula": "LaScPd2Zn2", "space_group": "P-3m1", "property": "electric field gradients and quadrupole couplings", "method": {"name": "r²SCAN", "program": "our DFT code", "known_error": "In our tests on 74 crystals, 83 quadrupole couplings of various elements lay typically 10% from the measured ones, and within 25% four times in five, though small ones can be far off."}, "notes": ["The gradients are for atoms at rest. Vzz is the tensor's principal value of largest size. A coupling is the size of eQVzz/h, for the isotope's tabulated quadrupole moment Q (Stone, IAEA, INDC(NDS)-0833, 2021).", "The gradient at Pd is what is left of large parts that cancel. In our repeats of gradients over 0.3 × 10²¹ V/m² that passed our other checks, our DFT code's and VASP's sizes differed by over a quarter at 3 of 36 sites of Pd and 12 of 55 of Pt."], "caution": "Some of these results are doubtful; see the notes after them.", "structure": {"cell": {"a": 4.443, "c": 6.955}, "sites": [["La", "1a", 0, 0, 0], ["Sc", "1b", 0, 0, 0.5], ["Pd", "2d", "1/3", "2/3", 0.3012], ["Zn", "2d", "1/3", "2/3", 0.6981]], "relaxed_in": "r²SCAN", "starting_structure": "a calculated one from the Alexandria database"}, "values": {"sites": {"La": {"Vzz_1e21_V_per_m2": -3.92, "asymmetry": 0.0, "isotope": "139La", "quadrupole_coupling_size_MHz": 19.5, "highest_NQR_line_MHz": 4.18}, "Sc": {"Vzz_1e21_V_per_m2": 2.22, "asymmetry": 0.0, "Vzz_axis": "along c", "isotope": "45Sc", "quadrupole_coupling_size_MHz": 11.8, "highest_NQR_line_MHz": 2.53}, "Pd": {"Vzz_1e21_V_per_m2": 8.52, "asymmetry": 0.0, "isotope": "105Pd", "quadrupole_coupling_size_MHz": 136, "highest_NQR_line_MHz": 40.8}, "Zn": {"Vzz_1e21_V_per_m2": 6.41, "asymmetry": 0.0, "isotope": "67Zn", "quadrupole_coupling_size_MHz": 18.9, "highest_NQR_line_MHz": 5.68}}}, "ground_state": {"method": "r²SCAN", "program": "our DFT code", "energy_above_hull_meV_per_atom": 27, "magnetic_order": "none"}, "notes_on_the_results": {"notes": ["At La, Pd and Zn, a coarser mesh of k-points may change the gradient by up to a quarter, or by 0.04 × 10²¹ V/m² where it is small."]}, "run_times": {"this_property": ["Our DFT code, r²SCAN single point with electric field gradients (6 atoms, 3,600 k-points): 17 s on 16 vCPUs (AMD EPYC).", "Our DFT code, r²SCAN single point with electric field gradients (6 atoms, 1,764 k-points): 26 s on 4 vCPUs (AMD EPYC).", "Together these used 6.3 vCPU-minutes."]}}